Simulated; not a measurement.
{"material": "C2/m Al₂O₃(100) on Fm-3m Pt(100)", "what": "A dielectric film's permittivity, and the inverse capacitance of its ideal interface, calculated in r²SCAN+rVV10", "check_against_measurements": "The interface capacitance from this method failed its check against measurements, so it is only an ideal, abrupt interface's and shouldn't be taken for a real device's. On six measured capacitors it did worse than guessing, being about 60 m²/F too low for two of amorphous Al₂O₃, for which sapphire stood in, and from 7 too low to 9 too high for the others. The permittivities were far better than guessing, but also missed the bars that were set beforehand: the static one through a few crystals with soft modes, and the electronic one narrowly.", "cell": {"method": "Both lattices are from r²SCAN+rVV10 in VASP, and the electrode is strained to fit the film. This is the pair's smallest fit, whose faces needn't be those that would grow. The learned potential PET-MAD, with D3's dispersion, relaxed 32 placings and chose the endings and how the two lie. r²SCAN+rVV10 in our DFT code then relaxed the stack to 0.01 eV/Å, within any symmetry that it nearly had, and with the electrode's last 3 Å held where that potential left it. The DFT runs have no spin. It wasn't searched for unstable modes, and nothing tests whether the two would react.", "film": {"bulk_lattice_lengths_A": [11.754, 2.903, 5.61], "atoms": 40, "thickness_between_outer_atoms_A": 21.0, "plane_at_the_interface_before_relaxing": "1 Al and 2 O"}, "electrode": {"bulk_lattice_lengths_A": [3.935, 3.935, 3.935], "atoms": 10, "thickness_between_outer_atoms_A": 7.4, "plane_at_the_interface_before_relaxing": "2 Pt", "strain_in_the_plane": "+4.3% and +0.8%"}, "shortest_distance_across": "2.51 Å, from the electrode's Pt to the film's O"}, "definitions": "The permittivity is along the film's normal. For a film of thickness t, 1/C per area is t/(ε ε₀) plus this one interface's inverse capacitance, and a capacitor's other interface adds its own. t counts from where the film would begin if all its atoms had the density of its middle, and each Å by which that plane is moved into the film adds 11.29/ε m²/F. A negative value only means that the film acts thinner than t. The added oxide thickness is the same quantity in Å of SiO₂. The electrode's imperfect screening is included. A small part of that, the Fermi level's rise within its bands, was worked out from its levels outside the program. Here t counts from 1.47 Å above the electrode's highest atom. Our DFT code's own output counts t from the input's dielectric_boundary, midway between the two sides, and lacks that small part, so it prints another value.", "with_relaxed_ions": {"method": "r²SCAN+rVV10, on 9×5 k-points with 0.15 eV of Gaussian smearing. A charged sheet over the film draws in 3×10¹² electrons per cm², and the values come from a straight line through the potential's change in the film. The ions relax in its field, at 0 K, with the film free along its normal and in shear but clamped in its plane. Constant forces cancel those that the first relaxation left.", "program": "Our DFT code (PAW, 500 eV)", "known_error": "The permittivity was a median of 4% from measurements at room temperature, on 39 crystals, but four of the five measured above 30 came out 18 to 110% too high. The inverse capacitance failed its check, and in trials on about 40 stacks a thicker film, a tighter relaxation or an electrode's finer k-mesh moved it by up to 0.8 m²/F, but for one that then fell into another structure.", "errors_from_the_lines_bend_and_any_leak_alone": {"permittivity": 0.02, "inverse_capacitance_m2_per_F": 0.04}, "static_permittivity": 8.11, "inverse_interface_capacitance_m2_per_F": -2.2, "added_oxide_thickness_A": -0.8}, "with_frozen_ions": {"method": "r²SCAN+rVV10, on 9×5 k-points with 0.15 eV of Gaussian smearing. A charged sheet over the film draws in 3×10¹² electrons per cm², and the values come from a straight line through the potential's change in the film. The ions are frozen.", "program": "Our DFT code (PAW, 500 eV)", "known_error": "The permittivity was 5% too high on average, against 36 measured crystals. This inverse capacitance wasn't compared with measurements. A k-mesh twice as fine moved it by up to 0.3 m²/F on ten electrodes. VASP repeated it within 0.5 on five of the six stacks that had a value in both codes.", "errors_from_the_lines_bend_and_any_leak_alone": {"permittivity": 0.02, "inverse_capacitance_m2_per_F": 0.2}, "electronic_permittivity": 3.02, "inverse_interface_capacitance_m2_per_F": -0.3, "added_oxide_thickness_A": -0.1}, "bulk_crystal": {"method": "The dielectric response of the film's bulk crystal in r²SCAN+rVV10, along the film's normal, at 0 K and in a fixed cell", "program": "our DFT code", "known_error": "Against measurements, the electronic value was 5% too high on average (41 crystals). The static one was a median of 5% off (43), but up to 60% too high where a mode is soft, and over three times too high in rutile.", "pressure_at_this_lattice_GPa": 0.7, "static_permittivity": 8.03, "electronic_permittivity": 3.01}, "structure": {"about": "As relaxed above. The first 40 atoms are the film's.", "cell_in_the_plane_A": [[2.903, 0.0], [0.0, 5.61]], "symbols": "O O Al Al O O Al Al O O O O Al Al O O Al Al O O O O Al Al O O Al Al O O O O Al Al O O Al Al O O Pt Pt Pt Pt Pt Pt Pt Pt Pt Pt", "positions_A": "1.59 1.11 36.83; 1.59 4.28 36.81; 0.14 5.50 36.58; 1.59 2.69 36.00; 0.14 2.67 34.98; 0.14 5.53 34.76; 1.59 5.49 33.79; 0.14 2.76 33.10; 1.59 3.93 33.02; 1.59 1.42 32.91; 0.14 2.59 31.15; 3.04 0.07 31.03; 1.59 1.26 30.98; 0.14 4.12 30.22; 1.59 4.08 29.23; 1.59 1.37 29.12; 0.14 1.32 28.13; 1.59 4.20 27.37; 0.14 5.38 27.33; 3.04 2.85 27.19; 1.59 4.03 25.44; 1.59 1.50 25.31; 0.14 2.67 25.27; 1.59 5.55 24.50; 0.14 5.50 23.52; 0.14 2.80 23.40; 1.59 2.75 22.42; 0.14 0.01 21.65; 1.59 1.19 21.61; 1.59 4.28 21.48; 0.14 5.45 19.72; 0.14 2.93 19.61; 1.59 4.10 19.55; 0.14 1.38 18.80; 1.59 1.34 17.83; 1.59 4.20 17.68; 0.14 4.18 16.69; 1.60 1.37 15.97; 0.15 2.61 15.86; 0.15 0.13 15.85; 2.54 0.22 6.00; 1.09 4.43 7.83; 2.54 0.21 9.68; 1.07 4.44 11.53; 2.40 0.29 13.43; 2.54 3.03 6.00; 1.09 1.62 7.83; 2.55 3.02 9.68; 1.06 1.63 11.53; 2.45 3.08 13.39"}, "run_times": ["structure search with the learned potential PET-MAD and D3 (50 atoms): 125 s on 16 vCPUs (Intel Xeon).", "r²SCAN+rVV10 relaxation of the stack in our DFT code (50 atoms): 290 s on 16 vCPUs (AMD EPYC).", "r²SCAN+rVV10 gating of the stack with frozen ions in our DFT code (50 atoms): 205 s on 16 vCPUs (AMD EPYC).", "r²SCAN+rVV10 gating of the stack with relaxed ions in our DFT code (50 atoms): 1,058 s on 16 vCPUs (AMD EPYC).", "r²SCAN+rVV10 dielectric response of the bulk crystal in our DFT code (10 atoms): 61 s on 16 vCPUs (AMD EPYC)."]}